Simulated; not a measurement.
{"formula": "Sr2Ag3Ga4Al", "space_group": "P-4m2", "property": "orbital make-up of the electronic states", "method": {"name": "r²SCAN, with Löwdin's projections of the states", "program": "our DFT code", "known_error": "In our tests on 61 crystals, our DFT code and VASP agreed within 0.05 eV on a centre and 1 point on a share nine times in ten, but another choice of orbitals often changes a share by 10 to 60% of itself, and typically moves a centre by 0.1 eV, or by 0.3 for an early metal's d and 0.7 for a metal's p."}, "notes": ["Our DFT code projects the states on free atoms' orbitals, made orthogonal by Löwdin's method, and our own script averages over energy, so counts and shares are approximate.", "A shell's centre is the mean energy of the middle 80% of its filled states, over all its element's atoms, and its marks are the means around their 10% and 90% points. Its count includes its share of the bonds, so a formally empty shell has one too.", "Energies are from the Fermi level, and states are counted down to −12 eV, or −17 for Ga 4s, Ga 4p and Al 3p. A shell may have gaps between its marks, so its centre is a mean and needn't be a level. Weight in a distant band can pull a mark far out, and the centre too.", "Densities of states are of both spins, and are converged to about 5%, except beside narrow peaks and in dips. Those at the Fermi level are averaged over about 0.1 eV, so beside a steep edge they take in its tail.", "The rest of the states lies in shells that aren't named, such as most elements' outer s, or in no orbital, as between the atoms. Most metals' empty p shells aren't projected on, so their neighbours' counts and shares take in part of that weight.", "The empty d shell of Sr is projected on for the shares, and not for the counts.", "The d shell of Sr is wide enough to take in part of the neighbours' states, so its weight at the Fermi level can be too high."], "values": {"filled_shells": {"Ag 4d": {"electrons_per_atom": 9.7, "centre_eV": -5.29, "lower_mark_eV": -6.0, "upper_mark_eV": -4.3}, "Ga 4s": {"electrons_per_atom": 1.4, "centre_eV": -6.18, "lower_mark_eV": -8.6, "upper_mark_eV": -1.8}, "Ga 4p": {"electrons_per_atom": 2.6, "centre_eV": -2.45, "lower_mark_eV": -6.3, "upper_mark_eV": -0.3}, "Al 3p": {"electrons_per_atom": 2.3, "centre_eV": -3.27, "lower_mark_eV": -7.5, "upper_mark_eV": -0.6}}, "states_at_the_fermi_level_per_eV_per_atom": 0.41, "mean_states_per_eV_per_atom_in_ranges_from_the_fermi_level": {"−1.5 to 0 eV": 0.44, "−0.3 to 0 eV": 0.43, "0 to 0.3 eV": 0.38, "0 to 1.5 eV": 0.33}, "shares_at_the_fermi_level_percent": {"Ga 4p": 53, "Sr 4d": 22, "Al 3p": 6, "Ag 4d": 6, "Ga 4s": 5, "the rest": 8}, "states_at_the_fermi_level_per_eV_per_atom_of_its_element": {"Sr 4d": 0.46, "Ag 4d": 0.077, "Ga 4s": 0.047, "Ga 4p": 0.55, "Al 3p": 0.25}}, "structure": {"cell": {"a": 4.389, "c": 11.195}, "sites": [["Sr", "2g", 0, 0.5, 0.2503], ["Ag", "1a", 0, 0, 0], ["Ag", "2g", 0, 0.5, 0.6335], ["Ga", "1c", 0.5, 0.5, 0.5], ["Ga", "1d", 0, 0, 0.5], ["Ga", "2g", 0, 0.5, 0.867], ["Al", "1b", 0.5, 0.5, 0]], "relaxed_in": "r²SCAN", "starting_structure": "a calculated one from the Alexandria database"}, "ground_state": {"method": "r²SCAN", "program": "our DFT code", "energy_above_hull_meV_per_atom": 42, "magnetic_order": "none"}, "notes_on_the_results": {"notes": ["Within 1.5 eV of the Fermi level the density of states, per eV and atom and averaged over about 0.1 eV, is highest (0.55) at −0.50 eV. It stays above half of that from −2.28 to +1.43 eV, which reaches beyond those 1.5 eV. Within 1.5 eV of the Fermi level it is lowest (0.23) at the upper end of that range."]}, "run_times": {"this_property": ["Our DFT code, r²SCAN single point with density of states, 2 runs (10 atoms, 256 k-points, 1,350-point k-mesh for the density of states): 25 to 29 s each on 16 vCPUs (AMD EPYC).", "Of these, the runs added for the analysis of the shells (methods run: r²SCAN) used 6.7 vCPU-minutes.", "Of these, the runs added for the analysis of the Fermi level (methods run: r²SCAN) used 7.7 vCPU-minutes.", "A calculation may also rest on runs that weren't added for it."]}}